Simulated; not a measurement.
{"formula": "BaPd2SnSe4", "space_group": "I-42m", "property": "Mössbauer parameters", "of": {"nucleus": "119Sn"}, "method": {"name": "r²SCAN+rVV10", "program": "dft", "known_error": "In our tests its isomer shifts missed 27 measured ones by 0.12 mm/s on average, and its splittings were typically a quarter off, and too large for tin(II)."}, "notes": ["The parameters are for atoms at rest. Velocities are for the γ ray of 23.87 keV. The splitting has the sign of eQVzz, for the excited level's tabulated quadrupole moment Q of −132 mb (Stone, IAEA, INDC(NDS)-0833, 2021).", "The isomer shift is against CaSnO₃ or SnO₂, from the density at the nucleus by a straight line that is fitted to the measured shifts of 27 sites. How well it ranks similar crystals hasn't been tested.", "Spin–orbit coupling is left out, which can move the gradients at and beside Sn. In our tests it moved some heavy elements' by next to nothing, and Bi's in Bi₂Se₃ by over half."], "structure": {"cell": {"a": 6.985, "c": 8.361}, "sites": [["Ba", "2a", 0, 0, 0], ["Pd", "4d", 0, 0.5, 0.25], ["Sn", "2b", 0, 0, 0.5], ["Se", "8i", 0.2075, 0.2075, 0.3093]], "relaxed_in": "r²SCAN+rVV10", "starting_structure": "a calculated one from the Alexandria database"}, "values": {"sites": {"Sn": {"isomer_shift_mm_per_s": 2.09, "quadrupole_splitting_mm_per_s": 0.19, "Vzz_1e21_V_per_m2": -2.29, "asymmetry": 0, "Vzz_axis": "along c"}}}, "ground_state": {"method": "r²SCAN+rVV10", "program": "dft", "energy_above_hull_meV_per_atom": 113, "magnetic_order": "none"}, "notes_on_the_results": {"notes": ["By Löwdin's projections, Sn's valence shell holds 1.39 s and 2.01 p electrons, of which the p orbital along the axis of Vzz holds 0.68 electrons, and the two across it 0.67 each on average. These counts move charge from anions to cations, so they compare only between sites with like neighbours, and to about 0.03 electron. In our tests an imbalance of under 0.2 electron followed the gradient poorly. In a few test crystals an s electron was worth about +3.6 mm/s of shift, and a p electron −0.4."]}, "run_times": {"this_property": ["r²SCAN+rVV10 single point with electric field gradients, 2 runs (8 atoms): 11 s (10×10×10 k-mesh) and 31 s (2,000 k-points) on 16 vCPUs.", "r²SCAN+rVV10 single point (8 atoms, 432 k-points): 56 s on 4 vCPUs (Intel Xeon).", "Together these used 15 vCPU-minutes."]}}